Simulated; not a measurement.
{"formula": "In5Se5Br", "space_group": "Pmn2_1", "property": "electric field gradients and quadrupole couplings", "method": {"name": "r²SCAN+rVV10", "program": "dft", "known_error": "In our tests on 74 crystals, 83 quadrupole couplings of various elements lay typically 10% from the measured ones, and within 25% four times in five, though small ones can be far off."}, "notes": ["The gradients are for atoms at rest. Vzz is the tensor's principal value of largest size. A coupling is the size of eQVzz/h, for the isotope's tabulated quadrupole moment Q (Stone, IAEA, INDC(NDS)-0833, 2021). A site's number counts its element's sites in the structure's order.", "Spin–orbit coupling is left out, which can move the gradients at and beside In. In our tests it moved some heavy elements' by next to nothing, and Bi's in Bi₂Se₃ by over half."], "caution": "Some of these results are doubtful; see the notes after them.", "values": {"sites": {"In1": {"Vzz_1e21_V_per_m2": -15.0, "asymmetry": 0.41, "isotope": "115In", "quadrupole_coupling_size_MHz": 279, "highest_NQR_line_MHz": 45.9}, "In2": {"Vzz_1e21_V_per_m2": -14.2, "asymmetry": 0.27, "isotope": "115In", "quadrupole_coupling_size_MHz": 265, "highest_NQR_line_MHz": 43.9}, "In3": {"Vzz_1e21_V_per_m2": -4.23, "asymmetry": 0.63, "isotope": "115In", "quadrupole_coupling_size_MHz": 79.0, "highest_NQR_line_MHz": 12.7}, "In4": {"Vzz_1e21_V_per_m2": 2.66, "asymmetry": 0.45, "isotope": "115In", "quadrupole_coupling_size_MHz": 49.7, "highest_NQR_line_MHz": 8.15}, "In5": {"Vzz_1e21_V_per_m2": 6.86, "asymmetry": 0.92, "isotope": "115In", "quadrupole_coupling_size_MHz": 128, "highest_NQR_line_MHz": 19.8}, "Se1": {"Vzz_1e21_V_per_m2": -7.03, "asymmetry": 0.07}, "Se2": {"Vzz_1e21_V_per_m2": -6.5, "asymmetry": 0.54}, "Se3": {"Vzz_1e21_V_per_m2": -5.17, "asymmetry": 0.57}, "Se4": {"Vzz_1e21_V_per_m2": -6.68, "asymmetry": 0.03}, "Se5": {"Vzz_1e21_V_per_m2": 8.0, "asymmetry": 0.29}, "Br": {"Vzz_1e21_V_per_m2": -9.87, "asymmetry": 0.34, "Vzz_axis": "at 86° to its shortest bond (to In)", "isotope": "79Br", "quadrupole_coupling_size_MHz": 73.7, "highest_NQR_line_MHz": 37.5}}}, "structure": {"cell": {"a": 4.099, "b": 9.35, "c": 15.355}, "sites": [["In", "2a", 0, 0.0234, 0], ["In", "2a", 0, 0.3083, 0.0483], ["In", "2a", 0, 0.3921, 0.6511], ["In", "2a", 0, 0.6459, 0.8538], ["In", "2a", 0, 0.8961, 0.2701], ["Se", "2a", 0, 0.075, 0.406], ["Se", "2a", 0, 0.2744, 0.8151], ["Se", "2a", 0, 0.4285, 0.2054], ["Se", "2a", 0, 0.5308, 0.4944], ["Se", "2a", 0, 0.7955, 0.1055], ["Br", "2a", 0, 0.9067, 0.7034]], "relaxed_in": "r²SCAN+rVV10", "starting_structure": "a measured one from the Crystallography Open Database"}, "ground_state": {"method": "r²SCAN+rVV10", "program": "dft", "energy_above_hull_meV_per_atom": 12, "magnetic_order": "none"}, "notes_on_the_results": {"notes": ["By Löwdin's projections, Br's p orbital along the axis of Vzz holds 1.85 electrons, and the two across it 1.76 each on average. These counts move charge from anions to cations, so they compare only between sites with like neighbours, and to about 0.03 electron. In our tests an imbalance of under 0.2 electron followed the gradient poorly.", "Where the asymmetry is near 1, Vzz's sign and axis say little.", "The remaining notes are on the crystal's structure and ground state.", "At its size, the gap in r²SCAN+rVV10 is typically 20 to 40% too narrow, by our tests, and can be under half the real one."]}, "run_times": {"this_property": ["r²SCAN+rVV10 single point with electric field gradients (22 atoms, 72 k-points): 27 s on 16 vCPUs (AMD EPYC).", "r²SCAN+rVV10 single point (22 atoms, 72 k-points): 40 s on 16 vCPUs (AMD EPYC).", "Together these used 18 vCPU-minutes."]}}